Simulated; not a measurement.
{"formula": "Mg2Ni3Sn", "space_group": "P6_3/mmc", "property": "orbital make-up of the electronic states", "method": {"name": "r²SCAN, with Löwdin's projections of the states", "program": "our DFT code", "known_error": "In our tests on 61 crystals, our DFT code and VASP agreed within 0.05 eV on a centre and 1 point on a share nine times in ten, but another choice of orbitals often changes a share by 10 to 60% of itself, and typically moves a centre by 0.1 eV, or by 0.3 for an early metal's d and 0.7 for a metal's p."}, "notes": ["Our DFT code projects the states on free atoms' orbitals, made orthogonal by Löwdin's method, and our own script averages over energy, so counts and shares are approximate.", "A shell's centre is the mean energy of the middle 80% of its filled states, over all its element's atoms, and its marks are the means around their 10% and 90% points. Its count includes its share of the bonds, so a formally empty shell has one too.", "Energies are from the Fermi level, and states are counted down to −12 eV, or −17 for Sn 5s and Sn 5p. A shell may have gaps between its marks, so its centre is a mean and needn't be a level. Weight in a distant band can pull a mark far out, and the centre too.", "Densities of states are of both spins, and are converged to about 5%, except beside narrow peaks and in dips. Those at the Fermi level are averaged over about 0.1 eV, so beside a steep edge they take in its tail.", "The rest of the states lies in shells that aren't named, such as most elements' outer s, or in no orbital, as between the atoms. Most metals' empty p shells aren't projected on, so their neighbours' counts and shares take in part of that weight.", "These states are calculated without spin–orbit coupling, which would split Sn 5p."], "values": {"filled_shells": {"Ni 3d": {"electrons_per_atom": 9.0, "centre_eV": -1.74, "lower_mark_eV": -3.1, "upper_mark_eV": -0.7}, "Sn 5s": {"electrons_per_atom": 1.6, "centre_eV": -8.23, "lower_mark_eV": -9.9, "upper_mark_eV": -2.6}, "Sn 5p": {"electrons_per_atom": 3.5, "centre_eV": -3.88, "lower_mark_eV": -6.1, "upper_mark_eV": -1.0}}, "states_at_the_fermi_level_per_eV_per_atom": 0.44, "mean_states_per_eV_per_atom_in_ranges_from_the_fermi_level": {"−1.5 to 0 eV": 1.47, "−0.3 to 0 eV": 0.61, "0 to 0.3 eV": 0.41, "0 to 1.5 eV": 0.35}, "shares_at_the_fermi_level_percent": {"Ni 3d": 58, "Sn 5p": 17, "Sn 5s": 2, "the rest": 23}, "states_at_the_fermi_level_per_eV_per_atom_of_its_element": {"Ni 3d": 0.51, "Sn 5s": 0.053, "Sn 5p": 0.44}}, "structure": {"cell": {"a": 5.098, "c": 7.92}, "sites": [["Mg", "4f", "1/3", "2/3", 0.0693], ["Ni", "6h", 0.8218, 0.6436, 0.25], ["Sn", "2a", 0, 0, 0]], "relaxed_in": "r²SCAN", "starting_structure": "a calculated one from the Open Quantum Materials Database"}, "ground_state": {"method": "r²SCAN", "program": "our DFT code", "energy_above_hull_meV_per_atom": 7, "magnetic_order": "none"}, "notes_on_the_results": {"notes": ["Within 1.5 eV of the Fermi level the density of states, per eV and atom and averaged over about 0.1 eV, is highest (2.31) at −0.90 eV. It stays above half of that from −2.68 to −0.58 eV, which reaches beyond those 1.5 eV. Within 1.5 eV of the Fermi level it is lowest (0.25) at +1.35 eV."]}, "run_times": {"this_property": ["Our DFT code, r²SCAN single point with density of states (12 atoms, 320 k-points, 2,025-point k-mesh for the density of states): 17 s on 16 vCPUs (AMD EPYC)."]}}